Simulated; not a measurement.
{"formula": "Ba4GeP", "space_group": "I4_1/amd", "property": "plasma frequency and Fermi velocity", "method": {"name": "r²SCAN", "program": "The DFT code and BoltzTraP2 26.3.1", "known_error": "In our tests on 28 metals, its plasma frequencies missed the measured ones by 13% in the median and were mostly too high, most of all in the magnets Fe and FeSn, at 1.7 and 2.6 times the measured."}, "notes": ["BoltzTraP2 interpolated the bands from 114 irreducible k-points. The sums over the Fermi surface are at 300 K, without spin–orbit coupling. The plasma frequency is Drude's, unscreened. All electrons are taken to have one mean free path λ, which isn't calculated. Correlations that make electrons heavier are left out.", "These are the figures of the magnetic order that is given, and can change much with that order."], "caution": "The crystal's structure or ground state is in some doubt; see the notes after the results.", "values": {"plasma_frequency_eV": 1.98, "rms_fermi_velocity_1e5_m_per_s": 5.22, "resistivity_times_mean_free_path_1e-16_ohm_m2": 67.5, "lowest_plasma_frequency_eV": 1.93, "highest_plasma_frequency_eV": 2.01, "resistivity_times_mean_free_path_along_best_axis_1e-16_ohm_m2": 65.3, "resistivity_times_mean_free_path_along_worst_axis_1e-16_ohm_m2": 72.2, "spin_polarisation_of_current_percent": 100}, "structure": {"origin_choice": 2, "cell": {"a": 7.846, "c": 15.715}, "sites": [["Ba", "16f", 0.2546, 0, 0], ["Ge", "4a", 0, 0.75, 0.125], ["P", "4b", 0, 0.25, 0.375]], "relaxed_in": "r²SCAN", "starting_structure": "a calculated one from the Alexandria database"}, "ground_state": {"method": "r²SCAN", "program": "dft", "energy_above_hull_meV_per_atom": 9, "magnetic_order": "ferromagnetic"}, "notes_on_the_results": {"notes": ["The plasma frequency is 2.01 eV in the ab plane and 1.93 along c, with a root mean square of 1.98.", "The resistivity times λ is 65.3 × 10⁻¹⁶ Ω m² in the ab plane and 72.2 along c, with a harmonic mean of 67.5.", "The mean plasma frequency is 1.98 eV for the majority spin and 0.08 eV for the minority spin, which add in squares. In these sums the two spins have 0.22 and 0.01 states per eV and atom, with root-mean-square velocities of 5.29 and 1.20 × 10⁵ m/s. With one relaxation time, the current's spin polarisation is 100%, in favour of the majority spin.", "The remaining notes are on the crystal's structure and ground state.", "DFT often gives a metal weak moments that the real one lacks, so this one's may not be real."]}, "run_times": {"this_property": ["r²SCAN single point with band energies, 5 runs (12 atoms, 200 k-points, spin-polarised): from 14 s (bands at 20 k-points) to 66 s (bands at 320 k-points) on 16 vCPUs (AMD EPYC), summing to 3.3 min.", "BoltzTraP2, band interpolation and Boltzmann transport, 3 runs (12 atoms, 12 bands): from 3 s (20 irreducible k-points) to 4 s (114 irreducible k-points) on 4 vCPUs (Intel Xeon), summing to 10 s.", "Together these used 54 vCPU-minutes."]}}